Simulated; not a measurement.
{"formula": "AgMg2InS4", "space_group": "I-42m", "property": "effective masses", "method": {"name": "r²SCAN without spin–orbit coupling or phonons, as the bare bands' conductivity masses, averaged over each edge's carriers at 300 K", "program": "The DFT code and BoltzTraP2 26.3.1", "known_error": "In our tests against HSE06 with spin–orbit coupling, r²SCAN's mean masses were 8% off for the electrons of 12 semiconductors and 13% off for the holes of nine, which were mostly too light."}, "notes": ["A carrier's mass is the harmonic mean over directions.", "The distance to the next band is the least at one k-point, among the states within 0.1 eV of the edge.", "Spin–orbit coupling on its heavy atoms can change the masses markedly.", "Spin–orbit coupling splits a degenerate valence top, and can make the holes' density-of-states mass lighter.", "The remaining notes are on the crystal's structure and ground state.", "r²SCAN puts Cu's and Ag's filled d levels too high, so such a compound's gap is typically 0.6 to 1.1 eV too narrow, and can close."], "values": {"electron_mass_mₑ": 0.25, "electron_masses_by_direction_mₑ": {"in the ab plane": 0.25, "along c": 0.27}, "electron_density_of_states_mass_mₑ": 0.25, "effective_density_of_conduction_states_at_300_K_per_cm3": 3.1e+18, "conduction_bottom_at": "Γ", "distance_to_the_next_conduction_band_eV": 1.48, "hole_mass_mₑ": 1.5, "hole_masses_by_direction_mₑ": {"in the ab plane": 1.2, "along c": 2.6}, "hole_density_of_states_mass_mₑ": 3.8, "effective_density_of_valence_states_at_300_K_per_cm3": 1.9e+20, "valence_top_at": "Γ", "distance_to_the_next_valence_band_eV": 0.0}, "structure": {"cell": {"a": 5.796, "c": 11.246}, "sites": [["Ag", "2a", 0, 0, 0], ["Mg", "4d", 0, 0.5, 0.25], ["In", "2b", 0, 0, 0.5], ["S", "8i", 0.2429, 0.2429, 0.3698]], "relaxed_in": "r²SCAN", "starting_structure": "a calculated one from the Alexandria database"}, "ground_state": {"method": "r²SCAN", "program": "dft", "energy_above_hull_meV_per_atom": 15, "magnetic_order": "none"}, "notes_on_the_results": {"notes": ["Two bands meet at the valence top."]}, "run_times": {"this_property": ["r²SCAN single point with band energies, 2 runs (8 atoms, 75 k-points): 7 s (bands at 30 k-points) and 23 s (bands at 145 k-points) on 4 vCPUs (AMD EPYC).", "r²SCAN single point with band energies, 4 runs (8 atoms, 75 k-points): from 15 s (bands at 171 k-points) to 26 s (bands at 320 k-points) on 16 vCPUs, summing to 75 s.", "BoltzTraP2, band interpolation and Boltzmann transport (8 atoms, 4 bands, 575 irreducible k-points): 18 s on 4 vCPUs (AMD EPYC).", "Together these used 23 vCPU-minutes."]}}